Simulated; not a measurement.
{"formula": "Sc3In3TiSe8", "space_group": "R-3m", "property": "band gap", "method": {"name": "HSE06, without phonons or spin–orbit coupling, but for the values that name the coupling", "program": "dft", "known_error": "In our tests HSE06 closed several narrow gaps, of up to 0.3 eV, and an optical one of 0.75 eV. A zero can also be false where the real crystal has a lower symmetry."}, "notes": ["The calculation keeps the crystal's symmetry, so it could miss a gap that needs orbitals or charges to order, or atoms to pair.", "The change that spin–orbit coupling makes to the gap is from HSE06 made self-consistent with it."], "caution": "The crystal's structure or ground state is in some doubt; see the notes after the results.", "values": {"band_gap_eV": 0.0, "band_gap_with_spin_orbit_eV": 0.0}, "structure": {"cell": {"a": 7.643, "c": 22.529}, "sites": [["Sc", "9d", 0.5, 0, 0.5], ["In", "9e", 0.5, 0, 0], ["Ti", "3b", 0, 0, 0.5], ["Se", "6c", 0, 0, 0.2346], ["Se", "18h", 0.1606, 0.8394, 0.567]], "relaxed_in": "r²SCAN+rVV10", "starting_structure": "a calculated one from the Alexandria database"}, "ground_state": {"method": "r²SCAN+rVV10", "program": "dft", "energy_above_hull_meV_per_atom": 50, "band_gap_eV": 0.0, "magnetic_order": "none"}, "notes_on_the_results": {"notes": ["The bands touch, cross or nearly do, so any gap is under 0.05 eV.", "The band edges aren't followed once the gap has closed, so how far the bands overlap or have crossed is unknown.", "With the coupling, the bands touch or nearly do, so any gap is under 0.05 eV.", "The remaining notes are on the crystal's structure and ground state.", "The ground state's bands, in r²SCAN+rVV10, touch or overlap only slightly, and that functional can close a real gap."]}, "run_times": {"this_property": ["HSE06 single point with band energies (15 atoms, 50 k-points, bands at 5 k-points): 48 s on 16 vCPUs (AMD EPYC).", "HSE06 single point (15 atoms, 50 k-points): 2.2 min on 16 vCPUs (AMD EPYC).", "r²SCAN+SOC single point with band energies (15 atoms, 108 k-points, with a search for the band edges over many further k-points): 23 s on 16 vCPUs (AMD EPYC).", "HSE06+SOC single point with band energies (15 atoms, 50 k-points, bands at 4 k-points): 24 min on 16 vCPUs (Intel Xeon).", "r²SCAN single point, 2 runs (15 atoms): 5 s (25 k-points) and 10 s (100 k-points) on 4 vCPUs (AMD EPYC).", "r²SCAN single point (15 atoms, 245 k-points): 11 s on 16 vCPUs (AMD EPYC).", "r²SCAN single point with band energies, 4 runs (15 atoms, 5×5×5 k-mesh): from 6 s (bands at 31 k-points) to 20 s (bands at 280 k-points) on 16 vCPUs (AMD EPYC), summing to 55 s.", "Together these used 7.6 vCPU-hours."]}}